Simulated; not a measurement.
{"formula": "Na4PbGe2S6", "space_group": "C2", "property": "relaxed structure and formation energy", "method": {"name": "r²SCAN", "program": "our DFT code", "known_error": "On compounds other than oxides and halides in our tests, it missed measured formation enthalpies by 0.06 eV per atom and volumes by 1.6% on average. Its competing phases and elements may have used any of our builds. Put on one zero, their energies agreed within 0.13 meV per atom in nine of ten, but about one magnetic run in fifty ended in another state."}, "notes": ["A learned potential took the relaxation's first steps, and DFT finished it. No distortion of lower symmetry was looked for, except any that an order of spins or orbitals brings, so the crystal may be unstable against one.", "The values with spin–orbit coupling rest on a further run, with no atom moved. All the others leave it out. In our tests on six compounds, our DFT code and VASP differed by 0.01 eV per atom on average in the coupling's effect on the formation energy.", "The hull is built from a list of measured and predicted phases of these elements, in the same method. Most of those were relaxed by a learned potential and then loosely by DFT, which in a few left the potential's cell as it was.", "Without spin–orbit coupling, which lowers free atoms of Tl, Pb, Bi and Po, the cohesive energy is too high.", "A label such as Na1 counts that element's sites, in the structure's order.", "The formation energy is relative to bcc Na, fcc Pb, diamond Ge and orthorhombic S₈.", "Our list of phases has no other structure of this formula, so none was compared.", "The relaxed crystal is itself among the listed phases, one from the Materials Project.", "The gap in r²SCAN is typically 20 to 30% too narrow, by our tests.", "With spin–orbit coupling a gap in r²SCAN is usually too narrow, so it needn't be nearer the real one than the gap without."], "structure": {"cell": {"a": 6.838, "b": 11.801, "c": 7.715, "beta": 107.12}, "sites": [["Na", "2a", 0, 0, 0], ["Na", "2a", 0, 0.3213, 0], ["Na", "2a", 0, 0.6449, 0], ["Na", "2b", 0, 0.4883, 0.5], ["Pb", "2b", 0, 0.1572, 0.5], ["Ge", "4c", 0.0524, 0.8223, 0.6629], ["S", "4c", 0.2265, 0.8229, 0.2455], ["S", "4c", 0.2403, 0.9774, 0.7535], ["S", "4c", 0.2375, 0.6659, 0.7523]], "relaxed_in": "r²SCAN", "before_relaxation": {"source": "a calculated one from the Materials Project", "space_group": "C2", "cell": {"a": 6.923, "b": 11.933, "c": 7.836, "beta": 107.02}, "sites": [["Na", "2a", 0, 0, 0], ["Na", "2a", 0, 0.321, 0], ["Na", "2a", 0, 0.6423, 0], ["Na", "2b", 0, 0.486, 0.5], ["Pb", "2b", 0, 0.1563, 0.5], ["Ge", "4c", 0.0522, 0.8211, 0.6618], ["S", "4c", 0.225, 0.8209, 0.2467], ["S", "4c", 0.2375, 0.9765, 0.7515], ["S", "4c", 0.238, 0.666, 0.7513]]}}, "values": {"formation_energy_eV_per_atom": -1.005, "energy_above_hull_meV_per_atom": 0, "cohesive_energy_eV_per_atom": 3.51, "band_gap_eV": 2.36, "gap_is_direct": true, "least_direct_gap_eV": 2.36, "density_g_per_cm3": 3.55, "volume_Å3_per_atom": 22.88, "magnetic_order": "none", "formation_energy_with_spin_orbit_eV_per_atom": -0.985, "band_gap_with_spin_orbit_eV": 2.08, "least_direct_gap_with_spin_orbit_eV": 2.22, "dimensions_of_bonding": 3, "is_polar": true, "nearest_neighbours_Å": {"Ge–S": 2.22, "Na–S": 2.86, "Pb–S": 3.0}, "neighbours": {"Na1, Na2 and Na3": "6 S at 2.86 to 3.03 Å [NaS₆ octahedron, angles 79 to 100°]", "Na4": "6 S (2 at 2.99, 2 at 3.00 and 2 at 3.01 Å) [NaS₆ octahedron, angles 85 to 99°]", "Pb": "6 S (2 at 3.00, 2 at 3.01 and 2 at 3.02 Å) [PbS₆ octahedron, angles 85 to 99°]", "Ge": "3 S (1 at 2.22 and 2 at 2.23 Å) and 1 Ge at 2.40 Å [GeS₃, with angles of 111 and 112°]", "S1, S2 and S3": "1 Ge at 2.22 to 2.23 Å, 4 Na at 2.86 to 3.03 Å and 1 Pb at 3.00 to 3.02 Å"}, "shortest_distances_of_other_pairs_Å": {"Na–Ge": 3.38, "Na–Na": 3.79, "Na–Pb": 3.91}, "lowest_mixture_of_other_formulas": [{"formula": "Na4Ge2S5", "space_group": "P-1", "share_of_atoms": 0.846, "formation_energy_eV_per_atom": -1.043, "structure_is_by_analogy": true}, {"formula": "PbS", "space_group": "Fm-3m", "share_of_atoms": 0.154, "formation_energy_eV_per_atom": -0.666, "structure_is_from": "the Materials Project"}], "energy_above_that_mixture_meV_per_atom": -20}, "measured": ["Measured on Na8Pb2(Ge2S6)2 (monoclinic): band gap 2.43 eV.", "Measured on Na8Pb2(Ge2S6)2 (monoclinic): density 3.543 g/cm³ (calculated from X-ray cell)."], "notes_on_the_results": {"notes": ["Through their 6 S, Na1 to Na3 each share edges with 8 Na, 2 Pb and 2 Ge, and corners with 2 Na (Na–S–Na 172 to 174°), 2 Pb and 2 Ge. Through its 6 S, Na4 shares edges with 6 Na and 3 Pb, and corners with 6 Na (Na–S–Na 172 to 174°) and 6 Ge. Through its 6 S, Pb shares edges with 9 Na, and corners with 6 Na and 6 Ge. Through its 3 S, Ge shares edges with 3 Na, and corners with 6 Na and 3 Pb.", "No moments survive from a start with parallel spins.", "The band gap is direct, at the zone-boundary point k = (0, 0, 0.5). Here k is in the reciprocal axes of the conventional cell."]}, "run_times": {"relaxation_and_ground_state": ["The learned potential PET-MAD, first guess at the structure, which DFT may not use (13 atoms): 10 s on 4 vCPUs (AMD EPYC).", "Our DFT code, r²SCAN single point, 2 runs (13 atoms): 10 s (3×3×3 k-mesh) and 32 s (32 k-points, spin-polarised) on 4 vCPUs (Intel Xeon).", "Our DFT code, r²SCAN relaxation (13 atoms, 32 k-points, 6 steps): 33 s on 4 vCPUs (Intel Xeon).", "Our DFT code, r²SCAN relaxation (13 atoms, 160 k-points, 2 steps): 9 s on 16 vCPUs (AMD EPYC).", "Our DFT code, r²SCAN single point with band energies (13 atoms, 32 k-points, bands at 77 k-points): 35 s on 16 vCPUs (Intel Xeon).", "Our DFT code, r²SCAN single point with band energies (13 atoms, 32 k-points, bands at 44 k-points): 39 s on 4 vCPUs (Intel Xeon).", "Our DFT code, r²SCAN+SOC single point with band energies, 2 runs (13 atoms, 3×3×3 k-mesh): 8 s (with a search for the band edges over many further k-points) and 12 s (bands at 13 k-points) on 16 vCPUs.", "Together these used 25 vCPU-minutes."]}}